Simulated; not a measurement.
{"formula": "Rb3Li2NpCl9", "space_group": "P-3m1", "property": "relaxed structure and formation energy", "method": {"name": "r²SCAN+rVV10", "program": "dft", "known_error": "On compounds of Pa to Cm in our tests, with or without rVV10, it missed over 50 measured formation enthalpies by 0.07 to 0.08 eV per atom and 147 volumes by 2.2% on average."}, "notes": ["A learned potential took the relaxation's first steps, and DFT finished it. No distortion of lower symmetry was looked for, except any that an order of spins or orbitals brings, so the crystal may be unstable against one.", "The values with spin–orbit coupling rest on a further run, with no atom moved and the spins started along c. All the others leave it out. With Pa to Cm we haven't tested the coupling's effect on the formation energy against measurement, and it can differ much between functionals and between programs.", "The hull is built from a list of measured and predicted phases of these elements, in the same method. Most of those were relaxed by a learned potential and then loosely by DFT, which in a few left the potential's cell as it was.", "In our tests the cohesive energies of Th to Cm missed by up to 1 eV per atom.", "A label such as Rb1 counts that element's sites, in the structure's order.", "The formation energy is relative to bcc Rb, bcc Li, α-Np and Cl₂ molecules.", "Our list of phases has no other structure of this formula, so none was compared.", "A partly filled 5f shell has several states in r²SCAN, and a calculation can end in one that is up to 0.1 eV per atom above the lowest, with another gap and another ranking of the magnetic orders.", "The moments on neptunium are the spins alone, without the orbital moment, which opposes the spin and is usually as large or larger. The real moments on neptunium, and their order, may be quite different, or they may vanish.", "Neptunium has no stable isotope, so this crystal is radioactive.", "With spin–orbit coupling a gap in r²SCAN+rVV10 is usually too narrow, so it needn't be nearer the real one than the gap without.", "r²SCAN+rVV10 can choose the wrong magnetic order, or give one to a crystal that really has none."], "caution": "Some of these results are doubtful; see the notes after them.", "values": {"formation_energy_eV_per_atom": -2.255, "energy_above_hull_meV_per_atom": 19, "cohesive_energy_eV_per_atom": 3.75, "band_gap_eV": 1.72, "gap_is_direct": false, "least_direct_gap_eV": 1.78, "density_g_per_cm3": 3.38, "volume_Å3_per_atom": 27.05, "magnetic_order": "ferromagnetic", "kind_of_order_is_decided_in_this_method": false, "net_moment_μB_per_formula_unit": 3.0, "formation_energy_with_spin_orbit_eV_per_atom": -2.253, "band_gap_with_spin_orbit_eV": 1.61, "dimensions_of_bonding": 3, "is_polar": false, "nearest_neighbours_Å": {"Li–Cl": 2.33, "Np–Cl": 2.59, "Rb–Cl": 3.34}, "neighbours": {"Rb1": "12 Cl (6 at 3.60 and 6 at 3.68 Å) [RbCl₁₂ cuboctahedron]", "Rb2": "12 Cl (3 at 3.34, 6 at 3.62 and 3 at 3.97 Å) and 1 Li at 3.66 Å [RbCl₁₂ cuboctahedron]", "Li": "6 Cl (3 at 2.33 and 3 at 2.84 Å) [LiCl₆ octahedron, uneven bonds, angles 77 to 101°]", "Np": "6 Cl at 2.59 Å [NpCl₆ octahedron]", "Cl1": "2 Li at 2.33 Å (180° apart) and 4 Rb (2 at 3.34 and 2 at 3.60 Å)", "Cl2": "1 Np at 2.59 Å, 1 Li at 2.84 Å and 4 Rb (2 at 3.62, 1 at 3.68 and 1 at 3.97 Å)"}, "lowest_mixture_of_other_formulas": [{"formula": "Rb2NpCl6", "space_group": "P6_3mc", "share_of_atoms": 0.6, "formation_energy_eV_per_atom": -2.336, "structure_is_by_analogy": true}, {"formula": "RbLiCl2", "space_group": "Cmcm", "share_of_atoms": 0.267, "formation_energy_eV_per_atom": -2.208, "structure_is_from": "the Materials Project"}, {"formula": "LiCl", "space_group": "Fm-3m", "share_of_atoms": 0.133, "formation_energy_eV_per_atom": -2.126, "structure_is_from": "the Materials Project"}], "energy_above_that_mixture_meV_per_atom": 19}, "structure": {"cell": {"a": 7.203, "c": 9.03}, "sites": [["Rb", "1a", 0, 0, 0], ["Rb", "2d", "1/3", "2/3", 0.2897], ["Li", "2d", "1/3", "2/3", 0.8845], ["Np", "1b", 0, 0, 0.5], ["Cl", "3e", 0.5, 0, 0], ["Cl", "6i", 0.1695, 0.8305, 0.6662]], "relaxed_in": "r²SCAN+rVV10", "before_relaxation": {"source": "a calculated one from the Alexandria database", "space_group": "P-3m1", "cell": {"a": 7.404, "c": 9.4}, "sites": [["Rb", "1a", 0, 0, 0], ["Rb", "2d", "1/3", "2/3", 0.2843], ["Li", "2d", "1/3", "2/3", 0.8938], ["Np", "1b", 0, 0, 0.5], ["Cl", "3e", 0.5, 0, 0], ["Cl", "6i", 0.1652, 0.8348, 0.6618]]}}, "notes_on_the_results": {"notes": ["Another state ties with parallel spins, which are shown by convention.", "Through its 6 Cl, Li shares corners with 3 Li (Li–Cl–Li 180°) and 3 Np. Through its 6 Cl, Np shares corners with 6 Li. That count leaves out Rb.", "The magnetic order is undecided, since the lowest states are too close to rank with confidence. The spins lie 7.2 Å or more apart and hardly couple, so they would be paramagnetic at all but the lowest temperatures.", "The gap depends on the order: in r²SCAN+rVV10 and on the same k-points, another state, with opposed spins and no net moment, has a gap that is 0.10 eV wider.", "The band gap is indirect, from Γ to M. Both edges of the gap belong to the majority spin. The least direct gap within one spin lies at M. r²SCAN puts the filled 5f levels of neptunium too high and the empty ones too low, so the real gap may be much wider than r²SCAN's, as it was by 1.5 to 2 eV in our tests of three dioxides."]}, "run_times": {"relaxation_and_ground_state": ["The learned potential PET-OMat, first guess at the structure, which DFT may not use (15 atoms): 9 s on 4 vCPUs (AMD EPYC).", "r²SCAN+rVV10 single point, 6 runs: from 23 s (15 atoms, 18 k-points, light settings) to 2.2 min (15 atoms, 36 k-points, spin-polarised) on 4 vCPUs (Intel Xeon), summing to 6.1 min.", "r²SCAN+rVV10 single point, 5 runs (spin-polarised): from 15 s (15 atoms, 100 k-points) to 61 s (30 atoms, 72 k-points) on 16 vCPUs, summing to 2.5 min.", "r²SCAN+rVV10 relaxation (15 atoms, 36 k-points, spin-polarised, 9 steps): 2.5 min on 16 vCPUs (Intel Xeon).", "r²SCAN+rVV10 single point with band energies, 3 runs (15 atoms, spin-polarised): from 20 s (144 k-points, bands at 24 k-points) to 65 s (144 k-points, bands at 8 k-points) on 16 vCPUs, summing to 2.0 min.", "r²SCAN+rVV10+SOC single point with band energies, 2 runs (15 atoms, 18 k-points): 49 s (bands at 11 k-points) and 7.3 min (with a search for the band edges over many further k-points) on 16 vCPUs.", "Together these used 4.4 vCPU-hours."]}}